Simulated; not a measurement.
{"formula": "Sr2In2O5", "space_group": "C2/m", "property": "point defect", "of": {"defect": "Pr on Sr's site"}, "method": {"name": "HSE06 supercell at one k-point, with the atoms held where r²SCAN left them after a search in PBEsol, and corrected for its size, with the 4f electrons of Pr held in the core, as many as Pr³⁺ has", "program": "VASP 6.6.1, with our DFT code for the band gap and the permittivities, and pydefect 0.10.1 for the correction", "known_error": "This sort of defect wasn't checked systematically, but donors' levels deeper than 0.1 eV were 0.3 eV from measured ones on average, and anion vacancies' 0.5 eV; any level at which the 4f shell of Pr gains or loses an electron is missing, and so is any charge that needs one."}, "notes": ["Charges from +1 to −1 were calculated, in a supercell of 72 atoms whose images lie 10.6 Å apart. There, at one mean-value k-point, away from Γ, VASP relaxed ten defect structures with PBEsol, and then, with r²SCAN, the best at each charge that the defect held. A relaxation stops, often at its first step in the second functional, once it is predicted to gain under 4 meV more in the first or 8 meV in the second, and that gain is counted. One that runs out of steps may have up to 50 meV left. The size correction (after Kumagai and Oba) uses a static permittivity of 10.8 to 18.6 by axis.", "Only the nearest neighbours are listed, so longer bonds may be left out.", "The remaining notes are on the crystal's structure and ground state.", "The gap of an oxide of Zn, Cd, In or tetravalent Sn in r²SCAN is often half the real one."], "caution": "Some of these results are doubtful; see the notes after them.", "structure": {"cell": {"a": 11.621, "b": 4.124, "c": 6.694, "beta": 123.84}, "sites": [["Sr", "4i", 0.3756, 0, 0.7252], ["In", "4i", 0.1117, 0, 0.8079], ["O", "2a", 0, 0, 0], ["O", "4i", 0.122, 0, 0.4998], ["O", "4i", 0.3497, 0, 0.0836]], "relaxed_in": "r²SCAN", "starting_structure": "a calculated one from the Alexandria database"}, "values": {"host_band_gap_eV": 3.03, "stable_charges": [1, 0], "transition_levels": [{"charges": "+1/0", "above_valence_band_eV": 3.01, "below_conduction_band_eV": 0.02, "kind": "shallow donor"}]}, "ground_state": {"method": "r²SCAN", "program": "our DFT code", "energy_above_hull_meV_per_atom": 87, "magnetic_order": "none"}, "notes_on_the_results": {"notes": ["VASP then ran HSE06 on two of the defect's structures and on the perfect cell, with the atoms held. Those are the states that were stable in r²SCAN or might become so, and the hybrid hasn't tested any other charge. The valence-band top is the perfect cell's highest level, moved by r²SCAN's step from its k-point to the true top, and the gap of 3.0 eV is HSE06's by our DFT code.", "As the Fermi level rises through the gap, the defect's charge goes from +1 to 0. (+1/0) is shallow: no deeper state of its electron was found, and a hydrogen-like model with a calculated band mass of 0.3 free-electron masses binds it by roughly 0.022 eV. No negative state was found to be stable in the gap.", "Counting from the valence-band top, the study from r²SCAN's energies, in the same gap, has (+1/0) shallow, about 0.022 eV from the conduction-band bottom by a hydrogen-like model.", "At a charge of +1, it has 7 O at 2.35 to 2.63 Å, where Sr had 7 O at 2.45 to 2.70 Å.", "In HSE06 some of the charge is in a band at a charge of 0, so that state is left out.", "The 4f electrons of Pr are held in the core, so any band edge, level or trapping that they would bring is left out. At a charge of −1 the extra electrons spread widely from each of the search's usual starting structures that settled in PBEsol, whose conduction band lies too low. So four distorted starting structures were relaxed again at a k-point where that band lies 0.81 eV higher. None gave a settled structure with those electrons localised in the gap. A DX centre isn't ruled out.", "These further numbers aren't settled. A state at a charge of 0 isn't counted, since some of the charge is in a band. If it is counted, then by HSE06's own states, at +1 and 0, (+1/0) lies 0.47 eV inside the conduction band. The energy of so spread an electron depends on the cell. At its one k-point, the perfect crystal's lowest empty level lies 0.76 eV above the conduction-band bottom, and the electron gains up to 0.12 eV by exchange with itself.", "A shallow level's depth isn't the hybrid's own, since the model takes its mass and permittivity from the study in r²SCAN. HSE06 often makes so wide a gap too narrow, by a few tenths of an eV or, in the widest, by over 2 eV, so levels may lie further from one edge or both than is given, and one just inside the true gap may be missed.", "The remaining notes are on the crystal's structure and ground state.", "Another structure of this formula, a measured one (COD 2002271) in space group Ima2, lies 41 meV per atom below the crystal."]}, "run_times": {"this_property": ["Our DFT code, r²SCAN single point (9 atoms, 72 k-points): 4 s on 4 vCPUs (AMD EPYC).", "Our DFT code, HSE06 single point with band energies (9 atoms, 72 k-points, bands at 3 k-points): 80 s on 16 vCPUs (Intel Xeon).", "Our DFT code, r²SCAN single point with band energies (9 atoms, 135 k-points, bands at 4 k-points): 4 s on 4 vCPUs (AMD EPYC).", "Our DFT code, r²SCAN DFPT Γ-point phonons, permittivity and Born charges with their ground state (9 atoms, 120 k-points, further k-points of its own for the field's response): 32 s on 16 vCPUs (AMD EPYC).", "pydefect, finite-size charge corrections, 11 runs: 2 to 3 s each on 4 vCPUs (AMD EPYC), summing to 24 s.", "Its runs, timed or not, include those on the perfect crystal, and the semilocal search for the defect's structures."]}}